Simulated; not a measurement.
{"formula": "La3Ag9Au2", "space_group": "Immm", "property": "plasma frequency and Fermi velocity", "method": {"name": "r²SCAN", "program": "The DFT code and BoltzTraP2 26.3.1", "known_error": "In our tests on 28 metals, its plasma frequencies missed the measured ones by 13% in the median and were mostly too high, most of all in the magnets Fe and FeSn, at 1.7 and 2.6 times the measured."}, "notes": ["BoltzTraP2 interpolated the bands from 2349 irreducible k-points. The sums over the Fermi surface are at 300 K, without spin–orbit coupling. The plasma frequency is Drude's, unscreened. All electrons are taken to have one mean free path λ, which isn't calculated. Correlations that make electrons heavier are left out."], "values": {"plasma_frequency_eV": 3.41, "rms_fermi_velocity_1e5_m_per_s": 4.43, "resistivity_times_mean_free_path_1e-16_ohm_m2": 20.4, "lowest_plasma_frequency_eV": 2.79, "highest_plasma_frequency_eV": 4.24, "resistivity_times_mean_free_path_along_best_axis_1e-16_ohm_m2": 13.8, "resistivity_times_mean_free_path_along_worst_axis_1e-16_ohm_m2": 28.3}, "structure": {"cell": {"a": 4.669, "b": 9.603, "c": 13.78}, "sites": [["La", "2a", 0, 0, 0], ["La", "4i", 0, 0, 0.3163], ["Ag", "2d", 0.5, 0, 0.5], ["Ag", "8l", 0, 0.2756, 0.1236], ["Ag", "8l", 0, 0.3578, 0.3192], ["Au", "4h", 0, 0.2179, 0.5]], "relaxed_in": "r²SCAN", "starting_structure": "a calculated one from the Alexandria database"}, "ground_state": {"method": "r²SCAN", "program": "dft", "energy_above_hull_meV_per_atom": 54, "magnetic_order": "none"}, "notes_on_the_results": {"notes": ["The plasma frequency is 4.24 eV along a, 3.01 along c and 2.79 along b, with a root mean square of 3.41. On their own k-mesh, these sums have 0.50 states per eV and atom at the Fermi level.", "The resistivity times λ is 13.8 × 10⁻¹⁶ Ω m² along a, 25.2 along c and 28.3 along b, with a harmonic mean of 20.4."]}, "run_times": {"this_property": ["r²SCAN single point with band energies, 13 runs (14 atoms, 135 k-points): from 16 s (bands at 54 k-points) to 98 s (bands at 409 k-points) on 16 vCPUs, summing to 14 min.", "BoltzTraP2, band interpolation and Boltzmann transport, 5 runs (14 atoms, 9 bands): from 2 s (54 irreducible k-points) to 19 s (2,349 irreducible k-points) on 4 vCPUs (AMD EPYC), summing to 30 s.", "Together these used 3.7 vCPU-hours."]}}